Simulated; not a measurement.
{"formula": "CaAu2Zn4", "space_group": "P4_2/mnm", "property": "electric field gradients and quadrupole couplings", "method": {"name": "r²SCAN", "program": "dft", "known_error": "These runs use's own PAW data, which differ from the ground state's."}, "notes": ["The gradients are for atoms at rest. Vzz is the tensor's principal value of largest size. A coupling is the size of eQVzz/h, for the isotope's tabulated quadrupole moment Q (Stone, IAEA, INDC(NDS)-0833, 2021).", "Spin–orbit coupling is left out, which can move the gradients at and beside Au. In our tests it moved some heavy elements' by next to nothing, and Bi's in Bi₂Se₃ by over half."], "caution": "Some of these results are doubtful; see the notes after them.", "structure": {"cell": {"a": 7.61, "c": 4.304}, "sites": [["Ca", "2a", 0, 0, 0], ["Au", "4f", 0.2868, 0.2868, 0], ["Zn", "8i", 0.1445, 0.5979, 0]], "relaxed_in": "r²SCAN", "starting_structure": "a calculated one from the Alexandria database"}, "values": {"sites": {"Ca": {"Vzz_1e21_V_per_m2": -1.3, "asymmetry": 0.46, "isotope": "43Ca", "quadrupole_coupling_size_MHz": 1.28, "highest_NQR_line_MHz": 0.268}, "Au": {"Vzz_1e21_V_per_m2": 31.7, "asymmetry": 0.13, "Vzz_axis": "at right angles to c", "isotope": "197Au", "quadrupole_coupling_size_MHz": 419, "highest_NQR_line_MHz": 210}, "Zn": {"Vzz_1e21_V_per_m2": 4.3, "asymmetry": 0.24, "isotope": "67Zn", "quadrupole_coupling_size_MHz": 12.7, "highest_NQR_line_MHz": 3.76}}}, "ground_state": {"method": "r²SCAN", "program": "dft", "energy_above_hull_meV_per_atom": 0, "magnetic_order": "none"}, "notes_on_the_results": {"notes": ["Among the atoms of Au, Vzz lies along 2 different directions.", "By Löwdin's projections in the DFT code, Au's d orbitals hold 9.74 electrons, and dxy + dx²−y² − (dxz + dyz)/2 − dz² is −0.02, with z along the axis of Vzz. These counts move charge from anions to cations, so they compare only between sites with like neighbours, and to about 0.03 electron. A positive imbalance makes Vzz more positive, but uneven p orbitals, which aren't counted, often outweigh it.", "The gradient at Au is less sure than the known error says. Those of linear gold(I) were 11 to 38% too small, and those of square-planar gold(III) up to 1.9 mm/s off, most of all where the measured one is near zero.", "At Ca and Zn, a coarser mesh of k-points may change the gradient by up to a quarter, or by 0.04 × 10²¹ V/m² where it is small."]}, "run_times": {"this_property": ["r²SCAN single point with electric field gradients (14 atoms, 720 k-points): 57 s on 4 vCPUs (Intel Xeon).", "r²SCAN single point with electric field gradients on a coarser k-mesh as a check (14 atoms, 350 k-points): 33 s on 4 vCPUs (Intel Xeon).", "r²SCAN single point (14 atoms, 350 k-points): 39 s on 4 vCPUs (AMD EPYC).", "Together these used 8.6 vCPU-minutes."]}}